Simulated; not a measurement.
{"formula": "LaTaO4", "space_group": "C2/c", "property": "electronic permittivity and Born charges", "method": {"name": "HSE06 perturbation theory, with the ions held, on the structure from r²SCAN", "program": "dft", "known_error": "In our tests of HSE06 on 19 crystals without moments, the electronic permittivity was typically 2% from the measured one, and at worst 35% too low."}, "notes": ["The indices and the reflectance, at normal incidence, hold well below the gap and above the vibrations, and the polarisability is by Clausius and Mossotti's relation. A single permittivity is a mean over directions, and the single index and the reflectance follow from the mean electronic permittivity. The principal indices are listed lowest first, and the birefringence is their spread.", "Tensors have x along a and y in the plane of a and b, and a Born tensor is that of the atom at its site's listed position, with a row for each direction of the field. An element's sites are numbered in the structure's order.", "The structure's stability wasn't tested in HSE06.", "The values leave out spin–orbit coupling.", "The remaining notes are on the crystal's structure and ground state.", "In a wide-gap oxide of Ti, V, Nb, Ta, Mo or W, the gap in r²SCAN is typically 0 to 15% below the measured edge of absorption, by our tests."], "caution": "Some of these results are doubtful; see the notes after them.", "values": {"electronic_permittivity": 4.07, "refractive_index": 2.02, "principal_refractive_indices": [1.985, 1.985, 2.077], "birefringence": 0.092, "reflectance_below_the_gap": 0.114, "electronic_polarisability_Å3_per_formula_unit": 10.0, "electronic_permittivity_tensor": [[4.22, 0, -0.16], [0, 3.94, 0], [-0.16, 0, 4.03]], "born_charges_e": [{"site": "La", "mean": 4.4, "tensor": [[4.72, 0, 0.2], [0, 4.13, 0], [0.52, 0, 4.36]]}, {"site": "Ta", "mean": 5.5, "tensor": [[5.79, 0, -0.89], [0, 5.3, 0], [-1.26, 0, 5.41]]}, {"site": "O1", "mean": -2.48, "tensor": [[-3.34, 1.03, 0.37], [0.95, -2.62, -0.65], [0.4, -0.61, -1.48]]}, {"site": "O2", "mean": -2.47, "tensor": [[-1.91, 0.16, -0.02], [0.1, -2.1, -0.51], [-0.03, -0.58, -3.4]]}]}, "measured": ["Measured on LaTaO4 (monoclinic P21/c): electronic permittivity 4.63 (ceramic, 300 K, infrared reflectivity fit)."], "structure": {"cell": {"a": 7.251, "b": 11.479, "c": 5.153, "beta": 129.34}, "sites": [["La", "4e", 0, 0.1328, 0.25], ["Ta", "4e", 0, 0.5969, 0.25], ["O", "8f", 0.1483, 0.2967, 0.6623], ["O", "8f", 0.2299, 0.4683, 0.196]], "relaxed_in": "r²SCAN", "starting_structure": "a calculated one from the Alexandria database"}, "ground_state": {"method": "r²SCAN", "program": "dft", "energy_above_hull_meV_per_atom": 0, "magnetic_order": "none"}, "notes_on_the_results": {"notes": ["Those differ slightly, which adds to the error of any difference between the runs, and can by itself fail a check.", "The field's first k-mesh was too coarse, so HSE06's response is from a finer one."]}, "run_times": {"this_property": ["HSE06 single point (12 atoms, 16 k-points): 8 s on 16 vCPUs (AMD EPYC).", "HSE06 DFPT permittivity and Born charges with their ground state (12 atoms, 16 k-points): 3.1 min on 16 vCPUs (AMD EPYC).", "HSE06 DFPT permittivity and Born charges with their ground state (12 atoms, 60 k-points, further k-points of its own for the field's response): 60 s on 16 vCPUs (AMD EPYC).", "Together these used 68 vCPU-minutes."]}}